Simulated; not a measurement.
{"stack_from_the_bottom_up": "W(110) | about 12 N atoms per nm² | W(110)", "subject": "The electrical resistance and the adhesion of a join that holds foreign atoms, such as an etch, a precursor or the air leaves, as at the floor of a via in a chip's wiring.", "series": ["Conductors on both sides of about 12 N atoms per nm² (what changes is the conductor)", "N between two crystals of W(110) (what changes is its amount)", "About 12 foreign atoms per nm² between two crystals of W(110) (what changes is their element)"], "method": {"structure": "Plane-wave PAW r²SCAN in our DFT code, at 0 K, with a smooth cutoff centred on 510 eV and no spin–orbit coupling. The slab has 87 atoms and 57 Å², with vacuum beyond it and a dipole correction. Its crystals share one plane lattice, at which each bulk was relaxed along the normal. Each lead's outer planes keep that bulk's spacing, and the upper ones move as one block. The rest was relaxed with 14 k-points in the plane and 0.2 eV of Gaussian smearing, without spin.", "search": "The learned potentials PET-MAD-XS and PET-MAD proposed forms, in 720 relaxations and short anneals. Those varied each crystal's translation and twin, the foreign atoms' places, and the number of each lead's atoms at its face (by whole formula units), which come from or go to its bulk. 4 of 4 independent searches ended within 0.01 J/m² of PET-MAD's lowest. r²SCAN relaxed 12 forms, and the lowest that kept both leads' crystals whole is given. The faces, their orientation and the repeat were chosen, and the foreign atoms were kept at the join and from forming a gas's molecules, so their loss wasn't tried.", "resistance": "Landauer transmission at zero bias between two semi-infinite perfect crystals, from plane-wave PAW DFT in our DFT code, in r²SCAN, PBEsol, LAK (the meta-GGA of Lebeda, Aschebrock and Kümmel) and PBEsol+SOC (with spin–orbit coupling), all on one structure. The junction's potential comes from a slab of 167 atoms, with about 15 Å or more of each crystal, k-points that span 38 Å or more, a Gaussian smearing of 0.1 eV and no search for lower electronic states. Each crystal's potential comes from a bulk run of its own. The plane waves fade out smoothly around 510 eV in r²SCAN, 480 eV in PBEsol, 570 eV in LAK and 480 eV in PBEsol+SOC. The conductance per area, G, is averaged over the electrons' energies at 300 K, with the atoms at rest, and is summed over 100 inequivalent k-points in r²SCAN, on a fixed mesh of 14×14. With G₁ and G₂ the perfect crystals' ballistic conductances, the specific resistance is 1/G − (1/G₁ + 1/G₂)/2, a formula that takes the arriving electrons' directions to be randomised. 1 fΩ m² is 10⁻¹⁵ Ω m².", "adhesion": "The work of separation is the least that was found for a cut at the join, with the foreign atoms free to take any place on either face, so a fast crack may need more. The leads' atoms only relax after each such move, though that can rebuild a face. None comes from or goes to the bulk on parting, so the faces keep any vacancies of the join. The potentials relaxed 828 partings, and r²SCAN their best 6. Those came from two independent searches, whose works agreed within 0.01 J/m². They tried other places for the foreign atoms only in cuts that ran among them or within about a plane of the nearest, though then from any depth, and only relaxed the other cuts. Each half keeps the stack's plane lattice, and was shaken and relaxed by r²SCAN, with no other search for reconstructions. The energies are single points with 30 k-points and 0.15 eV of smearing, extrapolated to none, each with a search for lower electronic states, which tries other magnetic orders in r²SCAN only. PBEsol and RPBE use r²SCAN's structures, scaled evenly to their own mean volume of the two leads."}, "checks_and_errors": {"resistance": "This method missed its lab check. On sharp joins of 27 pairs of elemental metals, the main method differed from the resistances measured in cold, mostly sputtered multilayers by a factor of 1.8 on average, with 16 too high, and several off by over threefold. A magnet counted by a quarter of the sum of its two spins' resistances. Without the 4 pairs that mix most in those samples the mean factor was 1.6. Where two pairs' measurements differ by over 75%, it ordered them rightly 83% of the time. Through a layer of h-BN it was many orders of magnitude under the one measurement, whose transferred sheet may not have been in clean contact. We found no usable measurement for a conducting liner, a residue or a compound's join. As a second code, SIESTA with TBtrans repeated 88 of our smaller junctions in PBEsol, on the same structures and by the same formula. Of those, 53 had a liner or residue, and 81 were drawn at random. It gave no result on 2 more. It hadn't finished 2 more. Our DFT code's whole resistance differed from SIESTA's by a median 1.9%, and by at most 17%.", "adhesion": "Works of adhesion missed our lab check, on 12 similar pairs, nearly all with Cu. Clean cells at 0 K differed from the measurements, most of which were made hot, by 99% of their size on average (10 too high).", "our_tests_of_these_stacks": "In 12 stacks, longer leads with refined k-points moved the resistance by under 4%, but by 9% through graphene. In eight, denser k-points moved the work by under 1%. The structure is far less sure. Nearly tied forms have differed twofold in resistance. In ten such joins a repeat of 1.6 to 2 times the area, with nearly the same amount, changed the resistance by a median 11% and by up to 33%. It changed the work by a median 11% and by up to 43%, except that the weakest join's doubled. Those changes include any misses of the searches. In 12 drawn at random, a search of twice the effort from another seed ended over 0.01 J/m² lower twice and higher twice, by up to 0.09 J/m² (about 4% of a typical work). ", "limits": "A join with foreign atoms is in the lowest form that was found with the conductors' faces free to rearrange, and not as a process would leave it. Leads of one conductor are aligned or twinned, so their clean join has no ordinary grain boundary and little or no resistance, whereas two conductors' has its own. The repeat is too small for wide islands. Semilocal functionals can make an oxide or a halide conduct too well."}, "layers_in_r²SCAN": {"lower W": {"crystal": "bcc", "surface_cells": 8, "principal_strains_in_the_plane_percent": [0.0, 0.0], "strain_along_the_normal_percent": 0.0}, "N": {"atoms": {"N": 7}, "atoms_per_nm2": 12.3, "range_of_their_heights_A": 0.0}, "upper W": {"crystal": "bcc", "surface_cells": 8, "principal_strains_in_the_plane_percent": [0.0, 0.0], "strain_along_the_normal_percent": 0.0, "least_angle_between_its_closest_rows_and_those_of_the_crystal_below_deg": 0}, "the_conductor's_atoms_at_the_join_beyond_two_perfect_faces": 0}, "resistance": {"by_method": {"r²SCAN": {"specific_resistance_fOhm_m2": 1.42, "conductance_per_fOhm_m2": 0.374, "perfect_crystal's_ballistic_conductance_per_fOhm_m2": 0.801, "percent_of_channels_reflected": 53.3, "change_in_the_resistance_on_every_other_k_point_percent": -4.2}, "PBEsol": {"specific_resistance_fOhm_m2": 1.34, "conductance_per_fOhm_m2": 0.4059, "perfect_crystal's_ballistic_conductance_per_fOhm_m2": 0.89, "percent_of_channels_reflected": 54.4, "change_in_the_resistance_on_every_other_k_point_percent": 0.3}, "LAK": {"specific_resistance_fOhm_m2": 1.42, "conductance_per_fOhm_m2": 0.3499, "perfect_crystal's_ballistic_conductance_per_fOhm_m2": 0.697, "percent_of_channels_reflected": 49.8, "change_in_the_resistance_on_every_other_k_point_percent": 3.1}, "PBEsol+SOC": {"specific_resistance_fOhm_m2": 1.62, "conductance_per_fOhm_m2": 0.3381, "perfect_crystal's_ballistic_conductance_per_fOhm_m2": 0.746, "percent_of_channels_reflected": 54.7, "change_in_the_resistance_on_every_other_k_point_percent": -2.9}}, "range_across_methods_as_percent_of_their_mean": 19.1, "what_it_adds_to_a_via_of_10_by_10_nm_in_r²SCAN_ohm": 14.2}, "adhesion": {"the weakest cut": {"work_of_separation_J_m2": {"r²SCAN": 3.27, "PBEsol": 3.65, "RPBE": 2.36}, "N_atoms_on_each_half": {"lower": 4, "upper": 3}, "outer_layers_of_each_relaxed_half_ending_at_its_face": {"lower": "8 W / 8 W / 4 N", "upper": "8 W / 8 W / 3 N"}, "work_functions_of_the_parted_faces_in_r²SCAN_eV": {"lower half": 5.17, "upper half": 4.96}}}, "other_low_forms": [{"r²SCAN_energy_over_the_given_form_J_m2": 0.1, "the_conductor's_atoms_at_the_join_beyond_two_perfect_faces": -1, "r²SCAN_specific_resistance_fOhm_m2": 1.82}], "with_copper_for_comparison": {"Cu(111) | about 12 N atoms per nm² | Cu(111)": {"specific_resistance_fOhm_m2": {"r²SCAN": 3.41, "PBEsol": 3.18, "LAK": 3.6}, "work_of_separation_J_m2": {"r²SCAN": 1.8, "PBEsol": 1.77, "RPBE": 1.11}, "notes": ["On parting, 14 Cu of the leads moved by over 1 Å (up to 3.0), and the work includes whatever that rebuilding gains."]}}, "bonds_and_charges_in_r²SCAN": {"N": {"its_atoms": {"N": {"atoms": 7, "mean_bader_charge_e": -1.52}}, "their_neighbours": {"N-N": {"shortest_A": 2.71}, "N-W": {"shortest_A": 2.11, "within_2.59_A": {"for_each_atom": 6.0, "mean_A": 2.2}}}, "the_leads'_atoms_that_it_touches_beyond_that_range": {"W": {"atoms": 16, "mean_bader_charge_e": 0.63}}}, "the leads' deeper relaxed planes": {"lower W": {"W": {"atoms": 16, "mean_bader_charge_e": 0.02}}, "upper W": {"W": {"atoms": 16, "mean_bader_charge_e": 0.02}}}, "net_bader_charge_e_per_nm2": {"N": -18.7}}, "notes": ["From the bottom up, the repeat's layers of atoms around the N are 8 W / 8 W / 7 N / 8 W / 8 W, with 2.2, 1.4, 1.4 and 2.2 Å between their mean heights. The plane there that the fewest bonds between the leads' atoms cross has 43% as many as in the lower crystal, counting a bond as fading from 2.83 to 3.16 Å."], "structure": {"about": "The relaxed slab. Its first 16 atoms and its next 16 are perfect crystal, which the lower and the upper lead continue.", "cell_A": [[7.7624, 0.0, 0.0], [2.5875, 7.3185, 0.0], [0.0, 0.0, 34.0]], "atoms_A": [["W", 5.175, 3.659, 8.741], ["W", 5.175, 6.404, 8.741], ["W", 2.587, 1.83, 8.741], ["W", 2.587, 4.574, 8.741], ["W", 0.0, 0.0, 8.741], ["W", 7.762, 2.744, 8.741], ["W", 7.762, 5.489, 8.741], ["W", 5.175, 0.915, 8.741], ["W", 6.469, 4.574, 6.5], ["W", 3.881, 0.0, 6.5], ["W", 3.881, 2.744, 6.5], ["W", 3.881, 5.489, 6.5], ["W", 1.294, 0.915, 6.5], ["W", 1.294, 3.659, 6.5], ["W", 9.056, 6.404, 6.5], ["W", 6.469, 1.83, 6.5], ["W", 7.763, 2.745, 25.067], ["W", 0.001, 0.0, 25.067], ["W", 2.588, 4.574, 25.067], ["W", 2.588, 1.83, 25.067], ["W", 5.176, 6.404, 25.067], ["W", 5.176, 3.66, 25.067], ["W", 5.176, 0.915, 25.067], ["W", 7.763, 5.489, 25.067], ["W", 1.295, 3.66, 27.308], ["W", 1.295, 0.915, 27.308], ["W", 3.882, 5.489, 27.308], ["W", 3.882, 2.745, 27.308], ["W", 3.882, 0.0, 27.308], ["W", 6.469, 4.574, 27.308], ["W", 6.469, 1.83, 27.308], ["W", 9.057, 6.404, 27.308], ["W", 1.248, 1.023, 15.474], ["W", 8.935, 3.829, 15.526], ["W", 9.043, 6.513, 15.437], ["W", 6.422, 1.932, 15.471], ["W", 6.372, 4.625, 15.436], ["W", 3.844, 0.055, 15.471], ["W", 3.796, 2.826, 15.474], ["W", 3.801, 5.567, 15.471], ["W", 2.573, 1.852, 13.242], ["W", 2.575, 4.59, 13.228], ["W", 7.753, 0.02, 13.231], ["W", 7.752, 2.762, 13.228], ["W", 7.746, 5.516, 13.218], ["W", 5.16, 0.934, 13.221], ["W", 5.161, 3.676, 13.231], ["W", 5.164, 6.426, 13.22], ["W", 3.878, 2.749, 10.981], ["W", 3.878, 5.493, 10.99], ["W", 1.291, 0.919, 10.98], ["W", 1.293, 3.662, 10.989], ["W", 9.053, 6.405, 10.983], ["W", 6.467, 1.834, 10.99], ["W", 6.468, 4.578, 10.983], ["W", 3.876, 0.008, 10.986], ["W", 3.844, 0.055, 18.339], ["W", 6.372, 4.625, 18.373], ["W", 6.423, 1.933, 18.339], ["W", 9.043, 6.514, 18.372], ["W", 8.936, 3.83, 18.283], ["W", 1.248, 1.024, 18.336], ["W", 3.802, 5.567, 18.339], ["W", 3.797, 2.826, 18.336], ["W", 5.161, 0.934, 20.589], ["W", 7.747, 5.516, 20.591], ["W", 7.753, 2.763, 20.581], ["W", 7.754, 0.02, 20.578], ["W", 2.575, 4.59, 20.581], ["W", 2.574, 1.852, 20.568], ["W", 5.165, 6.425, 20.59], ["W", 5.162, 3.676, 20.578], ["W", 6.468, 1.834, 22.818], ["W", 9.054, 6.406, 22.826], ["W", 1.294, 3.662, 22.82], ["W", 1.292, 0.919, 22.829], ["W", 3.879, 5.493, 22.819], ["W", 3.879, 2.749, 22.828], ["W", 3.877, 0.008, 22.823], ["W", 6.469, 4.578, 22.826], ["N", 2.92, 4.112, 16.905], ["N", 5.523, 3.202, 16.905], ["N", 8.089, 2.278, 16.905], ["N", 5.573, 5.915, 16.905], ["N", 5.504, 0.38, 16.904], ["N", 2.926, 1.351, 16.905], ["N", 2.904, 6.839, 16.905]]}, "run_times": ["r²SCAN relaxation of a bulk crystal, in our DFT code (1 atoms): 4 s on 8 vCPUs (AMD EPYC).", "r²SCAN relaxation of the bulk crystals on their common plane lattice, in our DFT code (1 atoms): 9 s on 16 vCPUs (AMD EPYC).", "search for the stack's forms with the learned potentials PET-MAD-XS and PET-MAD, 4 runs (87 atoms): 615 to 1,012 s each on 16 vCPUs (AMD EPYC).", "r²SCAN relaxation of the stack, in our DFT code, 12 runs (85 to 87 atoms): 373 to 9,505 s each on 16 vCPUs (AMD EPYC, Intel Xeon).", "r²SCAN single point of a strained bulk crystal, in our DFT code (1 atoms): 14 s on 16 vCPUs (AMD EPYC).", "r²SCAN single point, in our DFT code, 4 runs (43 to 87 atoms): 365 to 1,853 s each on 16 vCPUs (AMD EPYC, Intel Xeon, Intel Xeon 6975P-C).", "search for the weakest cut with the learned potentials PET-MAD-XS and PET-MAD, 2 runs (87 atoms): 179 to 203 s each on 16 vCPUs (Intel Xeon).", "r²SCAN relaxation of one of the parted halves, in our DFT code, 12 runs (42 to 45 atoms): 71 to 459 s each on 16 vCPUs (AMD EPYC, AMD EPYC 9755, Intel Xeon, Intel Xeon 6975P-C, Intel Xeon Platinum 8488C).", "PBEsol relaxation of a bulk crystal, in our DFT code (1 atoms): 8 s on 16 vCPUs (AMD EPYC).", "PBEsol single point, in our DFT code, 3 runs (43 to 87 atoms): 212 to 515 s each on 16 vCPUs (AMD EPYC).", "RPBE relaxation of a bulk crystal, in our DFT code (1 atoms): 7 s on 16 vCPUs (AMD EPYC).", "RPBE single point, in our DFT code, 3 runs (43 to 87 atoms): 323 to 1,052 s each on 16 vCPUs (Intel Xeon, Intel Xeon 6975P-C).", "r²SCAN transmission in our DFT code, 2 runs (166 to 167 atoms): 87 to 91 s each on one H100.", "PBEsol transmission in our DFT code (167 atoms): 90 s on one H100.", "LAK transmission in our DFT code (167 atoms): 106 s on one H100.", "PBEsol+SOC transmission in our DFT code (167 atoms): 396 s on one H100."]}